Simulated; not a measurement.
{"formula": "GdHTe", "space_group": "P-6m2", "property": "orbital make-up of the electronic states", "method": {"name": "r²SCAN, with Löwdin's projections of the states", "program": "our DFT code", "known_error": "In our tests on 61 crystals, our DFT code and VASP agreed within 0.05 eV on a centre and 1 point on a share nine times in ten, but another choice of orbitals often changes a share by 10 to 60% of itself, and typically moves a centre by 0.1 eV, or by 0.3 for an early metal's d and 0.7 for a metal's p."}, "notes": ["Our DFT code projects the states on free atoms' orbitals, made orthogonal by Löwdin's method, and our own script averages over energy, so counts and shares are approximate.", "A shell's centre is the mean energy of the middle 80% of its filled states, over all its element's atoms, and its marks are the means around their 10% and 90% points. Its count includes its share of the bonds, so a formally empty shell has one too.", "r²SCAN puts Gd's filled 4f states about 3 eV too high, and its empty ones too low.", "Energies are from the valence-band top, and states are counted down to −12 eV, or −17 for Gd 5d, Te 5s and Te 5p. A shell may have gaps between its marks, so its centre is a mean and needn't be a level. Weight in a distant band can pull a mark far out, and the centre too.", "The shares of the highest filled and the lowest empty state are means over any states that are degenerate with them. Those within 0.3 eV can differ, since a flatter band nearby can outweigh that state.", "The rest of the states lies in shells that aren't named, such as most elements' outer s, or in no orbital, as between the atoms. Most metals' empty p shells aren't projected on, so their neighbours' counts and shares take in part of that weight.", "The d shell of Gd is wide enough to take in part of the neighbours' states, so its weight in the filled states can be too high.", "These states are calculated without spin–orbit coupling, which would split Gd 4f and Te 5p.", "The remaining notes are on the crystal's structure and ground state.", "The gap in r²SCAN is typically 20 to 30% too narrow, by our tests.", "With spin–orbit coupling a gap in r²SCAN is usually too narrow, so it needn't be nearer the real one than the gap without.", "r²SCAN can choose the wrong magnetic order, or give one to a crystal that really has none."], "structure": {"cell": {"a": 4.044, "c": 4.265}, "sites": [["Gd", "1a", 0, 0, 0], ["H", "1c", "1/3", "2/3", 0], ["Te", "1f", "2/3", "1/3", 0.5]], "relaxed_in": "r²SCAN", "starting_structure": "a calculated one, made by putting other elements into a structure from the Materials Project or the Crystallography Open Database and relaxing it with the learned potential PET-OMat"}, "values": {"filled_shells": {"Gd 5d": {"electrons_per_atom": 2.1, "centre_eV": null, "lower_mark_eV": null, "upper_mark_eV": -0.9}, "Gd 4f": {"electrons_per_atom": 7.1, "centre_eV": -4.77, "lower_mark_eV": -4.8, "upper_mark_eV": -4.7}, "H 1s": {"electrons_per_atom": 1.2, "centre_eV": -3.09, "lower_mark_eV": -4.7, "upper_mark_eV": -1.2}, "Te 5s": {"electrons_per_atom": 1.6, "centre_eV": -10.57, "lower_mark_eV": -11.0, "upper_mark_eV": -9.8}, "Te 5p": {"electrons_per_atom": 4.4, "centre_eV": -2.05, "lower_mark_eV": -4.1, "upper_mark_eV": -0.7}}, "shares_within_0.3_eV_of_the_valence_band_top_percent": {"Te 5p": 46, "H 1s": 28, "Gd 5d": 17, "Gd 4f": 8, "the rest": 2}, "shares_within_0.3_eV_of_the_conduction_band_bottom_percent": {"Gd 4f": 83, "Gd 5d": 12, "Te 5p": 1, "the rest": 3}, "shares_of_the_highest_filled_state_percent": {"Te 5p": 39, "H 1s": 37, "Gd 4f": 13, "Gd 5d": 10, "the rest": 2}, "shares_of_the_lowest_empty_state_percent": {"Gd 4f": 57, "Gd 5d": 27, "Te 5p": 3, "H 1s": 2, "Te 5s": 2, "the rest": 9}}, "ground_state": {"method": "r²SCAN", "program": "our DFT code", "energy_above_hull_meV_per_atom": 0, "magnetic_order": "antiferromagnetic"}, "notes_on_the_results": {"notes": ["Part of Gd 5d lies far down, among the s bands, which pull its lower mark down to −7.6 eV, and can pull its centre too, which comes out at −2.48 eV, so neither is given as a value."]}, "run_times": {"this_property": ["Our DFT code, r²SCAN single point with density of states (6 atoms, 147 k-points, 1,792-point k-mesh for the density of states, spin-polarised): 25 s on 16 vCPUs (Intel Xeon)."]}}